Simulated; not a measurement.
{"formula": "SrHfSi2O7", "space_group": "P2_1/c", "property": "Bader charges", "method": {"name": "r²SCAN, with Bader's analysis of the density", "program": "our DFT code", "known_error": "In our tests on over 100 crystals, our DFT code's and VASP's mean charges of an element differed by 0.01 e in the median, and by about 0.3 e at most, in perchlorates, where our DFT code's match a calculation with all the electrons."}, "notes": ["Sites are numbered by element in the order of the structure's list, and are given only where an element's atoms differ by 0.05 e or more.", "A Bader charge is not an oxidation state: in a salt it's usually smaller, and in an alloy it also counts how the atoms share the space.", "Our own script averages the atoms' charges, and gives any maximum of the density on a bond between two like atoms of a non-metal or metalloid to those atoms.", "The values leave out spin–orbit coupling.", "The remaining notes are on the crystal's structure and ground state.", "The gap in r²SCAN is typically 20 to 30% too narrow, by our tests."], "structure": {"cell": {"a": 7.765, "b": 8.045, "c": 10.056, "beta": 111.84}, "sites": [["Sr", "4e", 0.2166, 0.0198, 0.2042], ["Hf", "4e", 0.2429, 0.011, 0.7546], ["Si", "4e", 0.1762, 0.712, 0.9598], ["Si", "4e", 0.4349, 0.2476, 0.5426], ["O", "4e", 0.0252, 0.5908, 0.8487], ["O", "4e", 0.134, 0.595, 0.4059], ["O", "4e", 0.1954, 0.7038, 0.1252], ["O", "4e", 0.3093, 0.2283, 0.8755], ["O", "4e", 0.3254, 0.1363, 0.6177], ["O", "4e", 0.3693, 0.6525, 0.939], ["O", "4e", 0.4912, 0.0788, 0.1309]], "relaxed_in": "r²SCAN", "starting_structure": "a calculated one from the Open Quantum Materials Database"}, "values": {"mean_charges_e": {"Sr": 1.69, "Hf": 2.81, "Si": 3.32, "O": -1.59}, "charges_of_unlike_sites_e": {"O1": -1.57, "O2": -1.6, "O3": -1.58, "O4": -1.57, "O5": -1.55, "O6": -1.7, "O7": -1.58}, "mean_basin_volumes_Å3": {"Sr": 17.6, "Hf": 9.9, "Si": 2.8, "O": 16.1}}, "ground_state": {"method": "r²SCAN", "program": "our DFT code", "energy_above_hull_meV_per_atom": 0, "magnetic_order": "none"}, "run_times": {"this_property": ["Our DFT code, r²SCAN single point with Bader charges (44 atoms, 72 k-points): 33 s on 16 vCPUs (AMD EPYC)."]}}